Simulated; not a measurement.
{"fragment": "Ta(HCl)(NH2)Cl", "formula": "TaH3NCl2", "face": "ε-TaN(10-11)", "about": "Part of a network of reactions for the thermal atomic layer deposition of TaN on itself. The slab was cut from the crystal at rev-vdW-DF2's lattice (a = 5.210, c = 2.913 Å), and is 9.2 Å thick, with its lowest 58% of atoms held and N outermost. In rev-vdW-DF2 it had the lowest surface energy of 12 endings with the film's own formula, of 4 low-index faces that aren't polar, each in its smallest cell. In rev-vdW-DF2's tests of this slab with Cl, CO and an adatom, a finer k-mesh than the energies' moved an energy of adsorption by up to 0.02 eV (0.7%), a wider cell (where the site was the same) by 0.006 eV (0.3%), and more held layers by 0.03 eV (1.1%), where the percentages are of those energies' mean size. Vibrations are taken on a rigid slab, so by the reduced mass the stretch of a bond to one of its N, other than H's, can be a quarter or more too low. The film is taken to be this form of the crystal, though it may grow in another, or be amorphous.", "method": "Plane-wave PAW DFT. rev-vdW-DF2 made the structures and vibrations, from starts that learned potentials proposed, and r²SCAN+rVV10, optB88-vdW and RPBE are single points on those structures. optB88-vdW is close kin to rev-vdW-DF2, so their agreement shows little, and RPBE has no dispersion, so it binds large fragments too weakly. A star marks what is adsorbed. Each fragment is alone in its cell on a clean face, where a film that grows is crowded and rough. Energies are electronic, with no zero-point energy unless they say so. The slab is Ta48N48, with its lowest 56 atoms held, in a cell of 1.12 nm² by 27.5 Å, with a dipole correction. Its k-mesh is 2×2 shifted for structures and 3×3 shifted for energies, which are extrapolated from a Gaussian smearing of 0.2 eV. Each energy had a search for lower electronic states. rev-vdW-DF2's also tested for a magnet, and the other methods have spin only where it found one. Free molecules and solids were relaxed in rev-vdW-DF2 too, in cells and meshes of their own, and each method has one cutoff for them and the slab. Atoms count as bonded within 1.22 times the sum of their covalent radii plus 0.1 Å, and hollows of different stacking aren't told apart. Wavenumbers are with the slab held still, so by the reduced mass the stretch of a bond to one of its atoms is too low, by up to about half where that atom is much the lighter.", "search": "The learned potential PET-MAD relaxed 112 starts, which were made by docking it at random sites. It then tried 64 changes to the lowest. Another learned potential relaxed 144 more starts. DFT relaxed 5 of the proposed structures.", "known_errors": ["Against 9 binding energies of H, O and small molecules on Ru, Rh and Ir, derived from measurements, the mean absolute error was 0.33 eV (29% of the mean size) in rev-vdW-DF2, 0.49 (43%) in r²SCAN+rVV10, 0.33 (29%) in optB88-vdW and 0.29 (25%) in RPBE. In rev-vdW-DF2, all of them were too strong. RPBE's error is mostly that of NH₃ and two alkanes, which it binds too weakly or not at all. In rev-vdW-DF2, 7 differences between them of over 0.2 eV (0.61 on average) were 25% off, and 100% had the right sign. So rev-vdW-DF2 missed our pass mark (0.2 eV and 25%, with differences under 50% off and 85% right in sign). Trends between faces are barely tested. No measured case had a halogen, a precursor or a large ligand, or was on Mo or a compound.", "In all 26 whole reactions that were checked against tabulated enthalpies (of metal halides, carbonyls and RuO₄), all four methods put the way from the gaseous precursor to the film too far uphill, by a mean 1.6 to 1.9 eV a molecule (47% to 57% of the mean size). Their spread doesn't show this error, and how it's shared among the steps is unknown.", "A random 75 early fragments were searched again, about three times as hard and from another seed. In rev-vdW-DF2 that found a state over 0.1 eV lower (3% of a mean formation energy) in 6 of them, by at most 0.8 eV. The larger ones among them had had about 50 to 65 starts on PET-MAD, where later ones have 112."], "first_starts_that_became_something_else_on_PET-MAD": {"Ta(NH2)Cl2* + H*": 62, "Ta(NH2)Cl* + Cl* + H*": 18, "TaH(NH2)Cl2*": 12, "Ta(NH2)Cl* + HCl*": 7, "others": 8}, "formation_energy_eV": {"reaction": "Ta(solid) + 2 HCl(g) + NH3(g) → Ta(HCl)(NH2)Cl* + H2(g)", "rev-vdW-DF2": -3.56, "r²SCAN+rVV10": -3.87, "optB88-vdW": -3.76, "RPBE": -2.36, "range": "1.51 eV, 45% of their mean size (0.31 eV without RPBE)", "signs": "agree"}, "in_rev-vdW-DF2": {"bonded": "Ta to 2 N and 4 Ta; N to 1 Ta", "bonds_to_the_slab_Å": {"Ta1–N(s)": [1.97, 2.15], "Ta1–Ta(s)": [2.81, 3.09, 3.15, 3.48], "N5–Ta(s)": [2.15]}, "own_bonds_Å": {"Ta1–Cl2": 2.87, "Cl2–H3": 1.31, "Ta1–Cl4": 2.39, "Ta1–N5": 2.18, "N5–H6": 1.02, "N5–H7": 1.03}, "bader_charge_e": 0.47, "bader_charges_e": {"Ta1": 1.69, "Cl2": -0.33, "H3": 0.31, "Cl4": -0.65, "N5": -1.29, "H6": 0.37, "H7": 0.36}, "work_function_eV": {"clean": 4.28, "with_it": 4.07}, "d_band_centre_of_the_bonded_atoms_when_clean_eV": 0.95, "largest_move_of_a_slab_atom_Å": 0.15, "wavenumbers_cm-1": "43 54 65 86 96 116 134 166 181 293 345 388 434 490 599 693 769 1491 2568 3328 3418", "poses_and_their_eV_above_it_on_the_structures_mesh": [["Ta to 2 N and 4 Ta; N to 1 Ta", 0.0], ["Ta to 1 N and 4 Ta; Cl to 1 Ta; N to 1 Ta", 0.24], ["Ta to 2 N and 3 Ta; Cl to 2 Ta; N to 1 Ta", 0.46], ["Ta to 2 N and 4 Ta; Cl to 1 Ta; N to 1 Ta", 0.52]], "structure_Å": "Ta1 0.00 0.00 1.10; Cl2 -0.20 2.36 2.71; H3 -0.29 1.48 3.68; Cl4 -0.54 -0.89 3.25; N5 2.09 0.34 1.62; H6 2.47 -0.41 2.20; H7 2.37 1.24 2.04; Ta(s) -1.48 0.22 -1.28; Ta(s) 0.48 2.82 -0.89; Ta(s) 0.52 -2.42 -0.86; N(s) 0.57 0.78 -0.83; Ta(s) 2.67 0.15 -0.45; N(s) -1.01 -1.39 0.12"}, "doubts": ["Some of these results are doubtful; see the notes after them."], "notes_on_the_results": {"doubts": ["In DFT 1 of its 5 starts didn't stay whole, and the lowest of those became Ta(NH2)Cl2* + H*, so this minimum may be a high and short-lived one, whose energy is no guide to how strongly the face binds it."]}, "run_times": ["a search for a fragment's poses with the learned potential PET-MAD (103 atoms): 1,290 s on 16 vCPUs (Intel Xeon).", "relaxations with a learned potential, and not DFT (103 atoms): 30 s on one shared H100.", "rev-vdW-DF2 relaxation of a slab, 6 runs (96 to 103 atoms): 72 to 721 s each on 16 vCPUs (AMD EPYC, Intel Xeon).", "rev-vdW-DF2 single point on a slab, with a search for lower electronic states, 3 runs (96 to 103 atoms): 88 to 674 s each on 16 vCPUs (AMD EPYC, Intel Xeon).", "r²SCAN+rVV10 single point on a slab, with a search for lower electronic states, 2 runs (96 to 103 atoms): 280 to 551 s each on 16 vCPUs (AMD EPYC, Intel Xeon).", "optB88-vdW single point on a slab, with a search for lower electronic states, 2 runs (96 to 103 atoms): 127 to 142 s each on 16 vCPUs (AMD EPYC, Intel Xeon).", "RPBE single point on a slab, with a search for lower electronic states, 2 runs (96 to 103 atoms): 103 to 130 s each on 16 vCPUs (Intel Xeon).", "rev-vdW-DF2 force constants of an adsorbate by finite differences in the DFT code, 2 runs (103 atoms): 450 to 598 s each on 16 vCPUs (AMD EPYC)."]}